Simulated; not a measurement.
{"formula": "Sr6Ge2NF", "space_group": "Fm-3m", "property": "effective masses", "method": {"name": "r²SCAN+rVV10 without spin–orbit coupling or phonons, as the bare bands' conductivity masses, averaged over each edge's carriers at 300 K", "program": "The DFT code and BoltzTraP2 26.3.1", "known_error": "In our tests against HSE06 with spin–orbit coupling, r²SCAN's mean masses were 8% off for the electrons of 12 semiconductors and 13% off for the holes of nine, which were mostly too light."}, "notes": ["The distance to the next band is the least at one k-point, among the states within 0.1 eV of the edge.", "Spin–orbit coupling splits a degenerate valence top, and in our tests on nine cubic crystals made the holes' density-of-states mass 1.8 times lighter."], "caution": "The crystal's structure or ground state is in some doubt; see the notes after the results.", "values": {"electron_mass_mₑ": 0.11, "electron_density_of_states_mass_mₑ": 0.26, "effective_density_of_conduction_states_at_300_K_per_cm3": 3.3e+18, "conduction_bottom_at": "Γ", "distance_to_the_next_conduction_band_eV": 0.0, "hole_mass_mₑ": 0.087, "hole_density_of_states_mass_mₑ": 0.32, "effective_density_of_valence_states_at_300_K_per_cm3": 4.5e+18, "valence_top_at": "Γ", "distance_to_the_next_valence_band_eV": 0.0}, "structure": {"cell": {"a": 10.176}, "sites": [["Sr", "24e", 0.2433, 0, 0], ["Ge", "8c", 0.25, 0.25, 0.25], ["N", "4a", 0, 0, 0], ["F", "4b", 0.5, 0.5, 0.5]], "relaxed_in": "r²SCAN+rVV10", "starting_structure": "a calculated one from the Alexandria database"}, "ground_state": {"method": "r²SCAN+rVV10", "program": "dft", "energy_above_hull_meV_per_atom": 5, "magnetic_order": "none"}, "notes_on_the_results": {"notes": ["Two bands meet at the conduction bottom, to within 5 meV.", "Three bands meet at the valence top, to within 5 meV.", "The remaining notes are on the crystal's structure and ground state.", "In r²SCAN+rVV10, a gap as narrow as this crystal's is often half the real one, or less."]}, "run_times": {"this_property": ["r²SCAN+rVV10 single point with band energies, 3 runs (10 atoms, 5×5×5 k-mesh): from 8 s (bands at 16 k-points) to 14 s (bands at 38 k-points) on 4 vCPUs (AMD EPYC), summing to 34 s.", "r²SCAN+rVV10 single point with band energies, 3 runs (10 atoms, 5×5×5 k-mesh): from 10 s (bands at 103 k-points) to 12 s (bands at 320 k-points) on 16 vCPUs (AMD EPYC), summing to 33 s.", "BoltzTraP2, band interpolation and Boltzmann transport (10 atoms, 5 bands, 176 irreducible k-points): 7 s on 4 vCPUs (AMD EPYC).", "Together these used 12 vCPU-minutes."]}}